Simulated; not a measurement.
{"formula": "Li4Ta3NbO12", "space_group": "R3", "property": "surface energy and band edges", "of": {"face": "(1 0 -1 7)", "terminations": ["2 O, with LiTa at 0.17 Å, O at 0.41 Å, 2 O at 0.74 Å, LiTa at 0.89 Å, O at 1.15 Å, 2 O at 1.47 Å and LiTa at 1.64 Å beneath it as cut", "O, with LiNb at 0.25 Å beneath it as cut"]}, "method": {"name": "r²SCAN on a slab", "program": "dft"}, "notes": ["The cut breaks 12.6 Li–O (2.03 to 2.29 Å), 7.0 Ta–O (1.90 to 2.09 Å) and 2.8 Nb–O (1.90 Å) bonds per nm², for the two new faces together.", "The slab's two sides differ, so its energy and stress are their means, and any pair of numbers is in the order of the terminations.", "The slab is bare and stoichiometric. A learned potential (PET-OMat) chose its cut.", "The values leave out spin–orbit coupling.", "The remaining notes are on the crystal's structure and ground state.", "In a wide-gap oxide of Ti, V, Nb, Ta, Mo or W, the gap in r²SCAN is typically 0 to 15% below the measured edge of absorption, by our tests."], "caution": "Some of these results are doubtful; see the notes after them.", "values": {"mean_surface_energy_J_per_m2": null, "ionisation_energy_eV": null, "electron_affinity_eV": null}, "structure": {"cell": {"a": 5.136, "c": 27.638}, "sites": [["Li", "3a", 0, 0, 0], ["Li", "3a", 0, 0, 0.2489], ["Li", "3a", 0, 0, 0.4987], ["Li", "3a", 0, 0, 0.7482], ["Ta", "3a", 0, 0, 0.1405], ["Ta", "3a", 0, 0, 0.3905], ["Ta", "3a", 0, 0, 0.8904], ["Nb", "3a", 0, 0, 0.6402], ["O", "9b", 0.0459, 0.7025, 0.3567], ["O", "9b", 0.0469, 0.3439, 0.1067], ["O", "9b", 0.0469, 0.3436, 0.6066], ["O", "9b", 0.0471, 0.703, 0.8567]], "relaxed_in": "r²SCAN", "starting_structure": "an ordered model of a disordered alloy, made by putting other elements into a structure from the Materials Project or the Crystallography Open Database and relaxing it with the learned potential PET-OMat", "slab": {"atoms": 120, "thickness_A": 17.7, "surface_cell": {"a": 5.14, "b": 14.11, "gamma": 100.5}}}, "ground_state": {"method": "r²SCAN", "program": "dft", "energy_above_hull_meV_per_atom": 1, "magnetic_order": "none"}, "notes_on_the_results": {"notes": ["As cut, the slab has an electric field inside, from a polar cut or from charge that passes between its sides, and it wasn't relaxed. Another termination of this face needn't have one. Such a field tilts a slab's levels, and makes its energy depend on its thickness. So its figures are unreliable, and none is given as a value."], "on_the_method": {"known_error": "None applies, since it gives no value."}}, "run_times": {"this_property": ["The learned potential PET-OMat, first guess at the structure, which DFT may not use (20 atoms): 8 s on 4 vCPUs (AMD EPYC).", "The learned potential PET-OMat, screening and relaxations of candidate slabs, 7 runs: from 2.2 min (at most 128 atoms, 1 face) to 15 min (at most 128 atoms, 14 faces) on 16 vCPUs, summing to 43 min.", "r²SCAN single point, 24 runs: from 11 s (60 atoms, 3 k-points, cell with vacuum) to 11 min (160 atoms, 44 k-points, cell with vacuum) on 16 vCPUs (AMD EPYC), summing to 61 min.", "r²SCAN single point, 5 runs (20 atoms): from 17 s (56 k-points) to 25 s (72 k-points) on 4 vCPUs (AMD EPYC), summing to 1.9 min.", "r²SCAN relaxation in a fixed cell, 2 runs (8 k-points, cell with vacuum): 51 s (60 atoms, 9 steps) and 2.2 min (100 atoms, 11 steps) on 16 vCPUs (AMD EPYC).", "r²SCAN single point with band energies (100 atoms, 8 k-points, bands at 22 k-points, cell with vacuum): 1.9 min on 16 vCPUs (AMD EPYC).", "r²SCAN single point with band energies (20 atoms, 32 k-points, bands at 1 k-point): 8 s on 4 vCPUs (AMD EPYC).", "HSE06 single point with band energies (20 atoms, 32 k-points, bands at 4 k-points): 25 s on 16 vCPUs (AMD EPYC).", "HSE06 single point (60 atoms, 3 k-points, cell with vacuum): 6.6 min on 16 vCPUs (AMD EPYC).", "Together these used 31 vCPU-hours.", "These runs were for 7 cuts of its faces together."]}}